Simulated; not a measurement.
{"formula": "V2W3Cr2", "space_group": "R-3m", "property": "magnetic ground state among collinear orders", "method": {"name": "r²SCAN", "program": "dft", "known_error": "On metals of V to Ni other than oxides and halides in our tests, it told rightly whether a magnet has a net moment or is an antiferromagnet in 82 of 96, made strong magnets' net moments 14% too large on average, and gave moments to 13 of 22 that have no magnetic order. Its competing phases and elements may have used any of our builds. Put on one zero, their energies agreed within 0.13 meV per atom in nine of ten, but about one magnetic run in fifty ended in another state."}, "notes": ["The moments are spins alone, and a site's is that within a sphere whose radius is about 0.4 of its atom's shortest bond.", "A label such as W1 counts that element's sites, in the structure's order.", "The values with spin–orbit coupling rest on a further run, with no atom moved and the spins started along c. All the others leave it out.", "The polarisation is averaged over about 0.1 eV, and is negative since it favours the spin of the negative moments.", "Moments that are too large can reverse the polarisation's sign, as they do in iron.", "r²SCAN puts the magnetic metals Cr, Fe and Co too low in energy beside many of their compounds, so one that has been made can seem unstable, most of all where that element is among its competing phases.", "In our tests r²SCAN made most magnetic metals' net moments too large, a few by over half. A weak moment can be several times too large, and even a large one may not be real."], "caution": "Some of these results are doubtful; see the notes after them.", "structure": {"cell": {"a": 4.274, "c": 18.554}, "sites": [["V", "6c", 0, 0, 0.4251], ["W", "3a", 0, 0, 0], ["W", "6c", 0, 0, 0.1435], ["Cr", "6c", 0, 0, 0.2868]], "relaxed_in": "r²SCAN", "starting_structure": "a calculated one from the Alexandria database"}, "values": {"magnetic_order": "ferrimagnetic", "kind_of_order_is_decided_in_this_method": false, "net_moment_μB_per_formula_unit": 0.01, "magnetisation_T": 0.001, "site_moments_μB": {"V": -0.57, "W1": -0.23, "W2": 0.03, "Cr": 0.74}, "spin_polarisation_at_fermi_level_percent": -8, "with_spin_orbit": {"sizes_of_spin_moments_μB": {"V": 0.58, "W": {"from": 0.03, "to": 0.23}, "Cr": 0.75}}, "without_it_on_the_same_k_points": {"sizes_of_spin_moments_μB": {"V": 0.6, "W": {"from": 0.04, "to": 0.23}, "Cr": 0.78}}, "list_of_orders": [{"order": "the ground state's order (spins opposed in all of the Cr–V pairs at 2.57 Å and none of the V–V pairs at 2.78 Å)", "energy_meV_per_magnetic_atom": 0}, {"order": "spins opposed in all of the Cr–V pairs at 2.57 Å and all of the V–V pairs at 2.78 Å (0.4 μB on V and 0.6 μB on Cr)", "energy_meV_per_magnetic_atom": 3.1}, {"order": "no moments", "energy_meV_per_magnetic_atom": 4.9}]}, "ground_state": {"method": "r²SCAN", "program": "dft", "energy_above_hull_meV_per_atom": 94}, "notes_on_the_results": {"notes": ["Another order lies about as low in the rougher runs, and the net moment is small, so the kind of order isn't decided.", "By their coarse meshes of k-points, the list's energies can be several meV off.", "Spins are opposed in all of the Cr–V pairs at 2.57 Å and in all at 2.61 Å. DFT often gives a metal weak moments that the real one lacks, so this one's may not be real.", "This is the lowest state found from 24 collinear starts. The list's distances and energies, per V or Cr atom, are from rougher runs with fewer k-points, on the structure relaxed from parallel spins. Some spins of a parallel start turned over by themselves, so there is no relaxed parallel state to compare with."]}}